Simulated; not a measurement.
{"reaction": "[Hf(NEtMe)4]2 → 2 Hf(NEtMe)4", "what": "Splitting the dimer of tetrakis(ethylmethylamido)hafnium (TEMAH), in the gas", "ligands": {"NEtMe": "ethylmethylamido"}, "about": "Each species is calculated as one uncharged molecule in vacuum, in its lowest form found, whatever its form in a real solid, liquid or vapour. Molecules are chosen to fill series, and some have never been made.", "series": ["Splitting the dimer of M(NEtMe)4, in the gas", "Splitting the dimer of HfZ4, in the gas"], "method": {"program": "The DFT code, in Gaussian basis sets, with all electrons and scalar relativity (X2C).", "structures": "Shapes, conformers and spins were searched with the learned potential OrbMol-v2. The lowest few of each spin were then relaxed in PBE0-D3(BJ), which also gave the harmonic vibrations. That used x2c-TZVPPall on C and H, and the energies' basis on other atoms.", "energies": "Single points on those structures, each with a search for lower electronic states, in x2c-TZVPPall (quadruple zeta from K on) with added diffuse functions, and with no counterpoise correction. Open shells are unrestricted, and so is a singlet where that lowers it. Each species has the spin that is lowest in ωB97M-V, which is the main method. ωB97M(2) is a double hybrid.", "thermal_terms": "An ideal gas at 1 bar, of rigid rotors with PBE0-D3(BJ)'s unscaled harmonic vibrations. The entropy of modes under about 100 cm⁻¹ is damped by Grimme's formula. Only one conformer counts, so entropies and free energies of floppy molecules are rough. All the methods share these terms, and the spin–orbit shift.", "charges_and_bond_orders": "Intrinsic charges and spin populations come from the DFT code's own form of intrinsic atomic orbitals, and bond orders are Wiberg–Mayer indices in similar orbitals.", "spin_orbit_coupling": "Its shift is that of self-consistent two-component PBE0, in a triple-zeta basis with spin–orbit core potentials on heavy atoms. A light degenerate radical has its first-order lowering instead, and a free F, Cl or Br atom has its hydride's shift plus that lowering (an atom's from the DFT code's built-in PBE atom)."}, "check_against_measurements": "This reaction counts as unchecked, as the check had too few cases like it. On 20 measured enthalpies of splitting dimers (halides of Li, Na, K, Al, Ga, In, Sn and Fe, and Al2Me6), ωB97M-V is off by a mean of 5 kJ/mol (3.1%), and passes the marks that were set beforehand.", "check_of_the_search": "Of 139 random reactions that were searched again, with 2.5 times the effort and other random starts, 0 of 263 species and 2 of 32 saddles came out over 4 kJ/mol lower. The largest fall in a barrier was 41 kJ/mol (13%). The reaction enthalpies moved by a mean of 0.1 kJ/mol (0.04%). That leaves out 1 whose repeat hadn't ended.", "products_less_reactants": {"enthalpy_at_298_K_kJ_per_mol": {"ωB97M-V": 65.0, "PBE0-D3(BJ)": 47.6, "r²SCAN-D4": 41.5, "ωB97M(2)": 66.8}, "agreement": "The 4 values agree on its sign. They span 25 kJ/mol, or 39% of ωB97M-V's.", "its_parts_kJ_per_mol": {"ωB97M-V electronic energy": 75.8, "spin–orbit shift": -0.4, "PBE0-D3(BJ) zero-point energy": -16.0, "heating to 298 K": 5.6}, "PBE0-D3(BJ)_entropy_at_298_K_J_per_mol_K": 294, "ωB97M-V_Gibbs_energy_at_1_bar_kJ_per_mol": {"298 K": -23, "500 K": -78, "700 K": -131}, "D3(BJ)_dispersion's_part_of_PBE0's_value_kJ_per_mol": 89.0}, "ceilings_on_the_rate": {"method": "A rough ceiling, as no path was searched: the equilibrium constant, times the rate at which the two products would rejoin if every collision of hard spheres 5 Å across did so, and at most kT/h. A barrier to rejoining, a change of spin or the need to line up makes the real rate lower, perhaps by powers of ten. It's the forward rate alone, in the high-pressure limit, so a small molecule at a reactor's pressure can be far slower, and a surface far faster. The rates aren't checked against measurements, and an error of 10 kJ/mol changes one 8-fold at 300 °C. The methods share their entropies, whose error can be tenfold too, and isn't in the spread.", "200 °C": "In every method it's at the cap that kT/h sets, 10^13.0 per s, so the energies don't limit it.", "300 °C": "In every method it's at the cap that kT/h sets, 10^13.1 per s, so the energies don't limit it.", "400 °C": "In every method it's at the cap that kT/h sets, 10^13.1 per s, so the energies don't limit it."}, "species": [{"species": "[Hf(NEtMe)4]2", "name": "tetrakis(ethylmethylamido)hafnium dimer", "formula": "C24H64Hf2N8", "spin": "singlet", "starts_relaxed": {"by the learned potential": 132, "by DFT, until clearly higher": 3}, "in_PBE0-D3(BJ)": {"bonds_to_the_centre": [{"ligand": "NEtMe", "count": 2, "binds": "bridging", "distances_Å": {"Hf–N": [2.215, 2.444]}, "sum_of_those_bonds'_orders": 0.92, "ligand's_intrinsic_charge_e": -0.35}, {"ligand": "NEtMe", "count": 2, "distances_Å": {"Hf–N": 2.038}, "bond_order": 0.99, "relaxed_force_constant_N_per_m": 287, "ligand's_intrinsic_charge_e": -0.31}, {"ligand": "NEtMe", "count": 2, "distances_Å": {"Hf–N": 2.085}, "bond_order": 0.85, "relaxed_force_constant_N_per_m": 243, "ligand's_intrinsic_charge_e": -0.39}, {"ligand": "NEtMe", "count": 2, "distances_Å": {"Hf–N": 2.05}, "bond_order": 0.97, "relaxed_force_constant_N_per_m": 272, "ligand's_intrinsic_charge_e": -0.32}], "angles_degrees": {"N–Hf–N": [75, 92, 93, 95, 115, 121, 123, 167]}, "distance_between_the_centres_Å": 3.69, "bond_order_between_the_centres": 0.0, "centre's_charge_e": {"intrinsic": 1.37, "Bader": 2.48}, "dipole_moment_D": 0.0, "highest_filled_level_eV": -5.26, "orbital_gap_eV": 4.98, "zero_point_energy_kJ_per_mol": 2321.3, "entropy_at_298_K_J_per_mol_K": 1146, "strongest_harmonic_infrared_bands_[cm⁻¹,km/mol]": [[1020, 351], [2944, 439], [2963, 635], [3007, 267], [3127, 225]], "atoms_Å": "Hf 0.000 0.000 0.000; C -2.730 2.706 -0.179; C -2.160 2.199 -1.492; N -1.763 0.786 -1.498; C -2.965 -0.026 -1.277; H -2.021 2.555 0.635; H -3.665 2.203 0.073; H -2.946 3.774 -0.256; H -1.292 2.808 -1.752; H -2.902 2.360 -2.285; H -3.262 -0.059 -0.227; H -2.798 -1.072 -1.565; H -3.806 0.343 -1.874; C -3.210 -0.198 2.663; C -1.741 -0.580 2.537; N -1.331 -0.963 1.206; C -1.806 -2.265 0.824; H -3.454 0.047 3.699; H -3.436 0.673 2.046; H -3.866 -1.014 2.354; H -1.133 0.267 2.865; H -1.523 -1.399 3.241; H -2.896 -2.316 0.692; H -1.365 -2.579 -0.130; H -1.527 -3.031 1.563; C 1.727 -2.171 3.007; C 1.701 -2.161 1.484; N 1.685 -0.839 0.896; C 2.980 -0.213 0.978; H 0.847 -1.660 3.401; H 1.732 -3.194 3.390; H 2.613 -1.668 3.399; H 0.819 -2.718 1.154; H 2.569 -2.731 1.109; H 3.758 -0.799 0.459; H 2.959 0.780 0.524; H 3.328 -0.082 2.013; C -0.147 3.027 2.741; C 0.804 2.096 2.002; N 0.501 1.896 0.596; C 0.819 3.061 -0.184; H 0.174 3.154 3.777; H -1.163 2.627 2.749; H -0.182 4.016 2.282; H 1.829 2.487 2.100; H 0.817 1.121 2.500; H 1.837 3.419 0.032; H 0.137 3.904 -0.006; H 0.777 2.848 -1.254; Hf -1.216 -0.027 -3.484; C 1.516 -2.731 -3.307; C 0.946 -2.226 -1.993; N 0.547 -0.814 -1.986; C 1.748 0.001 -2.206; H 0.806 -2.581 -4.120; H 2.450 -2.226 -3.559; H 1.734 -3.798 -3.230; H 0.079 -2.836 -1.732; H 1.689 -2.386 -1.201; H 2.046 0.034 -3.256; H 1.578 1.047 -1.918; H 2.589 -0.366 -1.609; C 1.991 0.170 -6.151; C 0.523 0.552 -6.023; N 0.115 0.935 -4.691; C 0.590 2.238 -4.310; H 2.234 -0.076 -7.187; H 2.219 -0.700 -5.533; H 2.648 0.987 -5.844; H -0.086 -0.296 -6.350; H 0.304 1.371 -6.727; H 1.680 2.289 -4.180; H 0.151 2.552 -3.356; H 0.310 3.003 -5.049; C -2.947 2.140 -6.492; C -2.918 2.132 -4.969; N -2.902 0.811 -4.381; C -4.197 0.184 -4.461; H -2.068 1.629 -6.888; H -2.952 3.164 -6.877; H -3.834 1.638 -6.882; H -2.036 2.690 -4.641; H -3.785 2.703 -4.594; H -4.974 0.770 -3.943; H -4.174 -0.808 -4.005; H -4.544 0.051 -5.495; C -1.070 -3.057 -6.223; C -2.022 -2.126 -5.485; N -1.717 -1.923 -4.079; C -2.034 -3.087 -3.297; H -1.393 -3.187 -7.258; H -0.055 -2.656 -6.233; H -1.034 -4.046 -5.762; H -3.047 -2.517 -5.581; H -2.035 -1.151 -5.984; H -3.053 -3.446 -3.511; H -1.351 -3.930 -3.475; H -1.991 -2.872 -2.227"}}, {"species": "Hf(NEtMe)4", "name": "tetrakis(ethylmethylamido)hafnium (TEMAH)", "formula": "C12H32HfN4", "spin": "singlet", "starts_relaxed": {"by the learned potential": 84, "by DFT, until clearly higher": 2}, "in_PBE0-D3(BJ)": {"bonds_to_the_centre": [{"ligand": "NEtMe", "count": 3, "distances_Å": {"Hf–N": 2.048}, "bond_order": 0.94, "relaxed_force_constant_N_per_m": 288, "ligand's_intrinsic_charge_e": -0.34}, {"ligand": "NEtMe", "count": 1, "distances_Å": {"Hf–N": 2.036}, "bond_order": 0.96, "relaxed_force_constant_N_per_m": 293, "ligand's_intrinsic_charge_e": -0.33}], "angles_degrees": {"N–Hf–N": [107, 108, 109, 110, 114]}, "centre's_charge_e": {"intrinsic": 1.36, "Bader": 2.45}, "dipole_moment_D": 0.15, "highest_filled_level_eV": -5.69, "orbital_gap_eV": 5.45, "zero_point_energy_kJ_per_mol": 1152.6, "entropy_at_298_K_J_per_mol_K": 720, "strongest_harmonic_infrared_bands_[cm⁻¹,km/mol]": [[1069, 111], [1181, 118], [2941, 194], [2952, 159], [2961, 570]], "atoms_Å": "Hf 0.000 0.000 0.000; C 0.936 -0.985 -2.979; C 0.595 0.491 -3.031; N 0.204 1.038 -1.754; C -0.120 2.440 -1.871; H 1.747 -1.184 -2.273; H 0.074 -1.584 -2.675; H 1.261 -1.336 -3.959; H -0.208 0.647 -3.771; H 1.464 1.048 -3.420; H -0.424 2.857 -0.909; H 0.737 3.026 -2.235; H -0.948 2.609 -2.575; C -3.308 1.913 1.786; C -2.203 0.905 2.073; N -0.964 1.160 1.375; C -0.288 2.355 1.823; H -3.524 1.955 0.716; H -3.032 2.917 2.111; H -4.225 1.638 2.311; H -2.020 0.881 3.160; H -2.551 -0.096 1.803; H -0.824 3.278 1.563; H 0.707 2.429 1.370; H -0.144 2.356 2.914; C -2.868 -0.695 -1.367; C -2.246 -1.984 -0.866; N -0.989 -1.787 -0.183; C -0.435 -3.050 0.243; H -2.217 -0.190 -2.085; H -3.065 -0.002 -0.545; H -3.820 -0.896 -1.861; H -2.958 -2.492 -0.195; H -2.108 -2.670 -1.720; H 0.524 -2.912 0.745; H -0.263 -3.726 -0.609; H -1.106 -3.575 0.939; C 2.524 -0.011 3.127; C 1.921 -0.920 2.064; N 1.866 -0.354 0.732; C 3.159 -0.130 0.140; H 2.496 -0.496 4.105; H 1.967 0.924 3.191; H 3.566 0.227 2.907; H 0.900 -1.179 2.379; H 2.476 -1.872 2.046; H 3.752 -1.057 0.100; H 3.757 0.612 0.684; H 3.047 0.239 -0.881"}}], "notes_on_the_results": {"remarks": ["The dimer is bridged by 2 NEtMe."]}, "run_times": ["search over shapes, conformers and spins, with the learned potential OrbMol-v2, 2 runs (49 to 98 atoms): 812 to 8,819 s each on 4 vCPUs (AMD EPYC, Intel Xeon).", "PBE0-D3(BJ) relaxations and vibrations, in the DFT code (98 atoms): 392 s on one H200.", "single points in four functionals, with PBE0's charges and bond orders, in the DFT code (98 atoms): 124 s on one H200.", "PBE0-D3(BJ) relaxations and vibrations, in the DFT code (49 atoms): 714 s on 32 vCPUs (AMD EPYC).", "single points in four functionals, with PBE0's charges and bond orders, in the DFT code (49 atoms): 196 s on 32 vCPUs (AMD EPYC).", "PBE0 single points without and with spin–orbit coupling, in the DFT code (98 atoms): 81 s on 32 vCPUs (AMD EPYC).", "PBE0 single points without and with spin–orbit coupling, in the DFT code (49 atoms): 24 s on 16 vCPUs (AMD EPYC)."]}